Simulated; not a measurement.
{"formula": "BaCu2(PO4)2·H2O", "space_group": "P2_12_12_1", "property": "a calculation that gave no result", "of": {"calculation": "magnetocrystalline anisotropy", "settings": {"functional": "r2SCAN", "self-consistent": false}}, "method": {"name": "magnetocrystalline anisotropy, for the crystal as relaxed in r²SCAN+U (U = 3 eV on Cu)", "program": "dft"}, "notes": ["The remaining notes are on the crystal's structure and ground state.", "In our tests on ten oxides and oxychlorides of divalent Cu, the gap in r²SCAN with a U missed measured ones by 0.4 eV on average, and was from 1.0 too narrow to 0.4 too wide.", "r²SCAN+U can choose the wrong magnetic order, or give one to a crystal that really has none."], "structure": {"cell": {"a": 5.17, "b": 9.733, "c": 14.612}, "sites": [["Ba", "4a", 0.0053, 0.0221, 0.4639], ["Cu", "4a", 0.0226, 0.7509, 0.2608], ["Cu", "4a", 0.1043, 0.9869, 0.7193], ["H", "4a", 0.0151, 0.0814, 0.0867], ["H", "4a", 0.1412, 0.4818, 0.3514], ["P", "4a", 0.0158, 0.7759, 0.8667], ["P", "4a", 0.0217, 0.6969, 0.6228], ["O", "4a", 0.0058, 0.3536, 0.8762], ["O", "4a", 0.0107, 0.0412, 0.1484], ["O", "4a", 0.0207, 0.1356, 0.9711], ["O", "4a", 0.0519, 0.8221, 0.9642], ["O", "4a", 0.0577, 0.6188, 0.8601], ["O", "4a", 0.1909, 0.1338, 0.8107], ["O", "4a", 0.2104, 0.3474, 0.1597], ["O", "4a", 0.2276, 0.8451, 0.8037], ["O", "4a", 0.2486, 0.6788, 0.1688]], "relaxed_in": "r²SCAN+U (U = 3 eV on Cu)", "starting_structure": "a measured one from the Crystallography Open Database"}, "ground_state": {"method": "r²SCAN+U", "program": "dft", "energy_above_hull_meV_per_atom": 0, "magnetic_order": "antiferromagnetic"}, "notes_on_the_results": {"notes": ["The anisotropy is not settled, since second variation couldn't be solved, and self-consistent runs alone aren't made for an order of so low a symmetry. The finest k-mesh has 8 points, with a smearing of 0.05 eV."]}, "run_times": {"this_calculation": ["r²SCAN single point with force-theorem magnetic anisotropy, stopped by an error (128 atoms, 8 k-points, spin-polarised): 24 min on 16 vCPUs (AMD EPYC).", "r²SCAN single point (128 atoms, 8 k-points, spin-polarised): 4.0 min on 16 vCPUs (AMD EPYC).", "pymatgen, Ewald sums of magnetic dipoles: 1 s on 4 vCPUs (AMD EPYC).", "Together these used 7.4 vCPU-hours."]}}